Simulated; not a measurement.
{"formula": "Sr4Bi2O9", "space_group": "P2_1/c", "property": "doping limits", "method": {"name": "r²SCAN supercells of the charged native defects, at one k-point, corrected for their size, and set against HSE06's band edges", "program": "VASP 6.6.1, with our DFT code for the band edges and the permittivity, and pydefect 0.10.1 for the correction", "known_error": "Where two crystals' limits differed by 0.75 eV or more, the one with the lower value had reached the higher measured carrier density in 26 of 26 p-type pairs, mostly against three oxides, and 36 of 47 n-type ones, and in wide gaps the limits can be too hopeful by 0.7 eV or more."}, "notes": ["The limits are from vacancies of Sr, Bi and O; interstitial Sr, Bi and O; the antisites O on Sr, O on Bi, Sr on O, Bi on O, Bi on Sr and Sr on Bi. Of the sites of Sr and O, only three each were calculated. Net charges are in brackets, with any spin. With its electrons paired, each is taken at its usual charges, or, if it has none, at growing charges of both signs, up to one that is too great for it, and beyond 4 only as far as its ions' full charges lead. Unpaired electrons are tried where one of those states has a level for them. A listed state needn't be the defect's stable one anywhere in the gap, and at a high charge may include carriers that the host traps beside it. The supercell has 120 atoms, and its images lie 10.4 Å apart. There, at one mean-value k-point, away from Γ, VASP relaxed 167 defect structures with PBEsol, and then, with r²SCAN, each defect's best at each charge that it held. A relaxation stops, often at its first step in the second functional, once it is predicted to gain under 4 meV more in the first or 8 meV in the second, and that gain is counted. One that runs out of steps may have up to 50 meV left. The size correction (after Kumagai and Oba) uses a static permittivity of 16 to 25 by axis.", "A limit is the Fermi level at which the first of these native defects costs nothing, and says nothing of whether a dopant dissolves or is shallow.", "The remaining notes are on the crystal's structure and ground state.", "The gap in r²SCAN is typically 20 to 30% too narrow, by our tests."], "values": {"host_band_gap_eV": 2.36, "p_type_limit_above_valence_band_eV": 2.04, "n_type_limit_below_conduction_band_eV": null, "growth_for_these_limits": "the one that needs the least gas"}, "structure": {"cell": {"a": 8.45, "b": 6.124, "c": 19.716, "beta": 114.96}, "sites": [["Sr", "4e", 0.0718, 0.0525, 0.8293], ["Sr", "4e", 0.1592, 0.001, 0.6673], ["Sr", "4e", 0.2499, 0.5528, 0.0097], ["Sr", "4e", 0.4177, 0.0477, 0.1667], ["Bi", "2a", 0, 0, 0], ["Bi", "2b", 0.5, 0, 0], ["Bi", "4e", 0.3303, 0.5069, 0.8376], ["O", "4e", 0.0912, 0.2107, 0.5548], ["O", "4e", 0.143, 0.6637, 0.5986], ["O", "4e", 0.1518, 0.0513, 0.3792], ["O", "4e", 0.194, 0.1896, 0.2462], ["O", "4e", 0.2166, 0.7133, 0.2788], ["O", "4e", 0.2256, 0.5388, 0.4666], ["O", "4e", 0.4623, 0.0336, 0.6907], ["O", "4e", 0.4697, 0.2046, 0.9065], ["O", "4e", 0.4967, 0.7176, 0.9353]], "relaxed_in": "r²SCAN", "starting_structure": "a guess, made by putting other elements into another crystal's structure, and relaxing or resizing it with learned potentials"}, "ground_state": {"method": "r²SCAN", "program": "our DFT code", "energy_above_hull_meV_per_atom": 0, "magnetic_order": "none"}, "notes_on_the_results": {"notes": ["Aligned by the mean electrostatic potential, HSE06's valence-band top lies 0.78 eV below r²SCAN's, and its conduction-band bottom 0.15 eV above r²SCAN's, whose gap is 1.43 eV with the supercell's settings. These values leave out spin–orbit coupling, which widens the ground state's gap by 0.03 eV. The chemical potentials are bounded by the crystal's competing phases, calculated in our DFT code with r²SCAN at 0 K, and by O₂ at 1000 K and 1 bar, with free energies from CODATA and the NIST-JANAF tables. Any lower form of its own formula is ignored.", "p-type limit: 2.04 eV, counted from the valence-band top into the gap. With the Fermi level there, Bi on Sr (+) costs nothing. This is with chemical potentials, counted from the elements at 0 K, of −5.09 eV for Sr, −2.15 eV for Bi and −0.94 eV for O, in equilibrium with solid Sr₆Bi₂O₁₁ (structure by analogy) and solid Sr₂Bi₂O₅ from the Materials Project. By these energies the crystal can't form from O₂ at 1000 K and 1 bar (−1.10 eV for O), so the growth that needs the least of that gas is taken, whether or not it is the best. For p-type doping it is usually the worst. The limit depends on how stable solid Sr₆Bi₂O₁₁ really is, for which only a predicted structure was used.", "In that growth, with the Fermi level at the valence-band top, the formation energies, in the order in which the donors would pin it, are −2.04 eV for Bi on Sr (+), −5.14 eV for Bi on Sr (3+), −3.41 eV for Bi on Sr (2+, spin 1/2), −2.52 eV for the O vacancy (2+), −4.04 eV for Bi on O (5+), −2.92 eV for Sr on O (4+), −2.89 eV for Bi on O (4+, spin 1/2), −1.94 eV for Bi on O (3+), −0.63 eV for the O vacancy (+, spin 1/2), −1.68 eV for interstitial Bi (3+), −1.39 eV for Sr on O (3+, spin 1/2), −0.62 eV for interstitial Sr (2+), −0.16 eV for Bi on O (2+, spin 1/2), 0.03 eV for Sr on O (2+), 2.73 eV for O on Sr (2+), 4.20 eV for O on Bi (3+), 1.48 eV for Bi on O (+), 3.39 eV for O on Sr (+, spin 1/2) and 3.39 eV for O on Bi (+, spin 1). Where a defect costs more at a greater charge, by these energies it never takes that charge with the Fermi level in the gap. For interstitial Bi (5+), a lower form of Sr on O (4+), a lower form of Bi on O (3+) and Bi on O (7+) there is only a rough estimate from PBEsol, by which each would pin the Fermi level later. Bi on Sr (+) has 6 O at 2.26 to 2.30 Å, where Sr had 6 O at 2.39 to 2.44 Å.", "n-type limit: not settled, since a calculation gave no energy for Sr on Bi (3−) and the whole cell rearranged around Bi on O (3−), which might pin first. The structures that did settle put it at −0.53 eV or more, counted from the conduction-band bottom into the gap. Only with the Fermi level at that value would the Bi vacancy (5−) cost nothing. This is in the same growth. The limit depends on how stable solid Sr₆Bi₂O₁₁ really is, for which only a predicted structure was used.", "In that growth, with the Fermi level at the conduction-band bottom, the formation energies, in the order in which the acceptors would pin it, are 2.67 eV for the Bi vacancy (5−), 1.52 eV for the Sr vacancy (2−), 3.12 eV for O on Sr (4−), 1.67 eV for interstitial O (2−), 3.96 eV for O on Bi (4−, spin 1/2), 4.36 eV for the Bi vacancy (4−, spin 1/2), 4.50 eV for O on Bi (3−), 3.25 eV for O on Sr (2−), 1.83 eV for interstitial O (−, spin 1/2), 5.09 eV for O on Bi (2−, spin 1/2), 3.67 eV for the Sr vacancy (−, spin 1/2), 3.95 eV for Bi on O (−), 4.10 eV for O on Sr (−, spin 1/2) and 5.06 eV for O on Bi (−). Where a defect costs more at a greater charge, by these energies it never takes that charge with the Fermi level in the gap. For O on Bi (5−) there is only a rough estimate from PBEsol, by which it would pin the Fermi level later. Around the Bi vacancy (5−), its 6 nearest O (at first 2.14 Å away) move by 0.2 to 0.4 Å outwards.", "Interstitial Bi (4+), O on Sr (4+), O on Sr (3+) and O on Bi (2+) are left out, since each doesn't hold that charge here, and takes electrons from the valence band or from distant atoms. O on Sr (3−), O on Bi (7−), O on Bi (6−), Sr on O (2−) and Sr on O (−) are left out, since each doesn't hold that charge here, and gives electrons to the conduction band or to distant atoms. Whether a defect holds a charge was tested only in PBEsol or r²SCAN, so a state that is left out might be held with the Fermi level between r²SCAN's band edge and HSE06's. A hole or an electron in a wide orbital that is made of a band's own states is taken to move with that band's edge from r²SCAN to HSE06. The formation energies above include that change, which is 0.15 eV for the O vacancy (+, spin 1/2), 1.56 eV for O on Bi (3+), 0.15 eV for Bi on Sr (2+, spin 1/2), 0.78 eV for the Sr vacancy (−, spin 1/2), 0.78 eV for the Bi vacancy (4−, spin 1/2) and 0.30 eV for O on Sr (4−)."]}, "run_times": {"this_property": ["Our DFT code, r²SCAN single point (60 atoms, 12 k-points): 12 s on 16 vCPUs (Intel Xeon).", "Our DFT code, HSE06 single point with band energies (60 atoms, 8 k-points, bands at 3 k-points): 4.8 min on 32 vCPUs (Intel Xeon).", "Our DFT code, r²SCAN single point with band energies (60 atoms, 30 k-points, bands at 4 k-points): 33 s on 16 vCPUs (Intel Xeon).", "Our DFT code, r²SCAN DFPT Γ-point phonons, permittivity and Born charges with their ground state (60 atoms, 24 k-points, further k-points of its own for the field's response): 22 min on 16 vCPUs (Intel Xeon).", "pydefect, finite-size charge corrections, 202 runs: 2 to 4 s each on 4 vCPUs, summing to 8.8 min.", "Its runs, timed or not, include those on the perfect crystal, and any on an element, but not those behind its hull of competing phases."]}}